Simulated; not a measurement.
{"formula": "Rb2CeAcS4", "space_group": "P2/m", "property": "orbital make-up of the electronic states", "method": {"name": "r²SCAN+rVV10, with Löwdin's projections of the states", "program": "our DFT code", "known_error": "In our tests on 61 crystals, our DFT code and VASP agreed within 0.05 eV on a centre and 1 point on a share nine times in ten, but another choice of orbitals often changes a share by 10 to 60% of itself, and typically moves a centre by 0.1 eV, or by 0.3 for an early metal's d and 0.7 for a metal's p."}, "notes": ["Our DFT code projects the states on free atoms' orbitals, made orthogonal by Löwdin's method, and our own script averages over energy, so counts and shares are approximate.", "A shell's centre is the mean energy of the middle 80% of its filled states, over all its element's atoms, and its marks are the means around their 10% and 90% points. Its count includes its share of the bonds, so a formally empty shell has one too.", "Energies are from the valence-band top, and states are counted down to −12 eV, or −17 for Rb 4p, Ce 5d, Ac 6d and S 3p. A shell may have gaps between its marks, so its centre is a mean and needn't be a level. Weight in a distant band can pull a mark far out, and the centre too.", "The shares of the highest filled and the lowest empty state are means over any states that are degenerate with them. Those within 0.3 eV can differ, since a flatter band nearby can outweigh that state.", "The rest of the states lies in shells that aren't named, such as most elements' outer s, or in no orbital, as between the atoms. Most metals' empty p shells aren't projected on, so their neighbours' counts and shares take in part of that weight.", "The d shells of Ce and Ac are wide enough to take in part of the neighbours' states, so their weight in the filled states can be too high.", "The f shell of Ac is empty in the free atom, so its count is mixed in from other states, and its weight in the filled states depends much on the projection.", "These states are calculated without spin–orbit coupling, which would split Ce 4f and Rb 4p.", "The remaining notes are on the crystal's structure and ground state.", "r²SCAN leaves the 4f electron of trivalent Ce at the Fermi level, which can make an insulator a metal. A partly filled 4f shell has several states in r²SCAN, and a calculation can end in one that is up to 0.1 eV per atom above the lowest.", "r²SCAN+rVV10 can choose the wrong magnetic order, or give one to a crystal that really has none."], "caution": "The crystal's structure or ground state is in some doubt; see the notes after the results.", "values": {"filled_shells": {"Rb 4p": {"electrons_per_atom": 6.0, "centre_eV": -11.68, "lower_mark_eV": -12.3, "upper_mark_eV": -11.4}, "Ce 5d": {"electrons_per_atom": 1.7, "centre_eV": null, "lower_mark_eV": null, "upper_mark_eV": -2.6}, "Ce 4f": {"electrons_per_atom": 1.2, "centre_eV": -0.28, "lower_mark_eV": -2.4, "upper_mark_eV": 0.0}, "Ac 6d": {"electrons_per_atom": 1.8, "centre_eV": null, "lower_mark_eV": null, "upper_mark_eV": -2.6}, "Ac 5f": {"electrons_per_atom": 0.4, "centre_eV": -2.69, "lower_mark_eV": -6.2, "upper_mark_eV": -2.1}, "S 3p": {"electrons_per_atom": 4.9, "centre_eV": -2.83, "lower_mark_eV": -3.7, "upper_mark_eV": -2.2}}, "shares_within_0.3_eV_of_the_valence_band_top_percent": {"Ce 4f": 99}, "shares_within_0.3_eV_of_the_conduction_band_bottom_percent": {"Ce 4f": 86, "Ac 6d": 4, "Ce 5d": 4, "S 3p": 2, "the rest": 3}, "shares_of_the_highest_filled_state_percent": {"Ce 4f": 100}, "shares_of_the_lowest_empty_state_percent": {"Ce 4f": 90, "Ac 6d": 8, "S 3p": 1, "the rest": 1}, "other_spins_edge_below_the_valence_band_top_eV": 1.97, "other_spins_edge_above_the_conduction_band_bottom_eV": 0.14, "top_and_bottom_have_opposite_spins": false}, "structure": {"cell": {"a": 7.52, "b": 4.341, "c": 8.014, "beta": 108.22}, "sites": [["Rb", "1a", 0, 0, 0], ["Rb", "1e", 0.5, 0.5, 0], ["Ce", "1f", 0, 0.5, 0.5], ["Ac", "1g", 0.5, 0, 0.5], ["S", "2m", 0.2248, 0, 0.7006], ["S", "2n", 0.2556, 0.5, 0.2948]], "relaxed_in": "r²SCAN+rVV10", "starting_structure": "a calculated one from the Alexandria database"}, "ground_state": {"method": "r²SCAN+rVV10", "program": "our DFT code", "energy_above_hull_meV_per_atom": 7, "magnetic_order": "ferromagnetic", "kind_of_order_is_decided_in_this_method": false}, "notes_on_the_results": {"notes": ["Part of Ce 5d lies far down, among the s bands, which pull its lower mark down to −12.5 eV, and can pull its centre too, which comes out at −4.17 eV, so neither is given as a value.", "Part of Ac 6d lies far down, among the s bands, which pull its lower mark down to −12.7 eV, and can pull its centre too, which comes out at −4.70 eV, so neither is given as a value.", "The highest energy at which Rb 4p holds most of the states is −11.09 eV, and the next band begins 6.85 eV above that.", "The remaining notes are on the crystal's structure and ground state.", "The magnetic order is undecided, since the lowest states are too close to rank with confidence.", "The gap depends on the order: in r²SCAN+rVV10 and on the same k-points, another state, with opposed spins and no net moment, has a gap that is 0.10 eV wider.", "Beside the open 4f shell of trivalent Ce, the gap in r²SCAN+rVV10 usually opens at the 4f levels, and one of this size was typically a third of HSE06's in our tests."]}, "run_times": {"this_property": ["Our DFT code, r²SCAN+rVV10 single point with density of states (8 atoms, 112 k-points, 832-point k-mesh for the density of states, spin-polarised): 87 s on 16 vCPUs (Intel Xeon)."]}}